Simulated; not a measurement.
{"material": "Ag(001) on ZrO₂(001) (tetragonal zirconia structure)", "family": "metal films on oxides and halides", "design": {"metal": "Ag(001)", "substrate": "t-ZrO2(001)"}, "interface": "Ag(001) on ZrO₂(001) (tetragonal zirconia structure)", "metal_structure": "fcc", "model": "A clean film on a clean face, at 0 K. It is strained to a common cell with at least six of its atoms to a layer, and never to a smaller one or a multiple of that, even where the two lattices match, so it usually meets the face at many different sites. The work of adhesion is the work to part them, or twice the metal's surface energy if that is less. The contact angle follows from it by the Young–Dupré equation.", "method": "r²SCAN+rVV10 with PAW at 450 eV, in the DFT code. The learned potential PET-MAD searched for the face's reconstruction and the film's placing, and DFT relaxed the lowest that it found, with the ceramic's lower half held and the film's outer layers rigid. There is no dipole correction. Each material's crystal and surface energy, and an insulator's band edges, were calculated once beforehand, and aren't among this design's timed runs.", "check_against_measurements": {"summary": "The work of adhesion was compared with published wetting, mostly read at second hand (Harding 1970, Ogino 1973, Li 1992, Gladkikh 2015, and others). Nearly all is of liquid drops, whose works were divided by 0.78, the median ratio of the liquids' measured tensions to the calculated surface energies. On 46 pairs, changes were 0.73 J/m² off, against 0.84 for predicting none, but changes of substrate alone were no better than predicting none, and Fe, Co and Ni on silica came out about 1 J/m² too low. So the least change is supported only for a change of metal. A single contact angle, fitted to all pairs, does better, at 0.60. Pairs that reacted in the laboratory were left out, though some are allowed here, such as Ti on MgO. The angle was not scored, and the height and the barrier are unchecked. Three pairs that were found later, on Y₂O₃ and BaTiO₃, were missed by 0.4 to 0.6 J/m², and leave those figures nearly as they are. Only 16 of the listed crystals were compared, so the rest are unchecked, as are films of Sb, Bi and compounds.", "properties": {"work of adhesion": {"bar": "missed, with an error in a change of 0.73 J/m² where at most 0.45 was allowed, and 73% of signs right where 80% were needed", "least_change_taken_as_resolved": "0.8 J/m²"}}, "failed": {"a work of adhesion's change between two substrates": "an error in a change of 0.68 J/m², against a bar of 0.45 and 0.60 for predicting no change"}}, "warnings": ["A barrier below about 1 eV may be no barrier at all, since r²SCAN's Fermi level stops near its own conduction edge, which lies up to 0.8 eV below HSE06's."], "work_of_adhesion_J_per_m2": 0.72, "work_to_part_J_per_m2": 0.72, "work_to_part_before_sides_relax_J_per_m2": 0.74, "work_to_part_by_PET_MAD_J_per_m2": 0.5, "given_back_as_sides_relax_J_per_m2": {"film": 0.01, "ceramic": 0.02}, "contact_angle_degrees": 116, "metal_surface_energy_J_per_m2": 1.29, "ceramic_surface_energy_mean_of_both_faces_J_per_m2": 1.67, "first_layer_above_highest_ceramic_atom_angstrom": 2.15, "first_layer_to_nearest_ceramic_atom": {"Ag–O": {"least_angstrom": 2.28, "mean_angstrom": 2.63, "film_atoms": 8, "film_atoms_near_the_least": 4, "near_means_within_angstrom": 0.35}, "Ag–Zr": {"least_angstrom": 3.18, "mean_angstrom": 3.45, "film_atoms": 8, "film_atoms_near_the_least": 6, "near_means_within_angstrom": 0.35}}, "in_the_top_angstrom_of_a_cell_of_the_bare_face": "1 O and 1 Zr", "area_angstrom2": 64.6, "film_principal_strains": [-0.0142, -0.0142], "angle_as_laid_between_film_shortest_in_plane_bond_and_face_shortest_repeat_degrees": 18.4, "k_mesh": [3, 3, 1], "electron_barrier_with_HSE06_edges_eV": 0.98, "ceramic_HSE06_gap_on_its_mesh_eV": 5.71, "barrier_range_over_the_middle_atoms_eV": 0.24, "barrier_definition": "The bulk's HSE06 conduction edge, lined up on the electrostatic potential at the slab's middle atoms, less the slab's r²SCAN+rVV10 Fermi level. The range is the span of those atoms' line-ups. That span is between single sites of a thin, relaxed slab, and isn't the mean's error. In 173 test designs the innermost atoms alone moved the mean by at most about 0.25 eV.", "bulk_HSE06_and_r2SCAN_edges_seconds_on_16_CPUs": 43, "structure_relaxed_by_PET_MAD": {"cell_angstrom": [[3.593, 7.187, 0.0], [-7.187, 3.593, 0.0], [0.0, 0.0, 29.406]], "elements": ["O", "O", "O", "O", "O", "Zr", "Zr", "Zr", "Zr", "Zr", "O", "O", "O", "O", "O", "O", "O", "O", "O", "O", "Zr", "Zr", "Zr", "Zr", "Zr", "O", "O", "O", "O", "O", "O", "O", "O", "O", "O", "Zr", "Zr", "Zr", "Zr", "Zr", "O", "O", "O", "O", "O", "O", "O", "O", "O", "O", "Zr", "Zr", "Zr", "Zr", "Zr", "O", "O", "O", "O", "O", "Ag", "Ag", "Ag", "Ag", "Ag", "Ag", "Ag", "Ag", "Ag", "Ag", "Ag", "Ag", "Ag", "Ag", "Ag", "Ag", "Ag", "Ag", "Ag", "Ag", "Ag", "Ag", "Ag", "Ag", "Ag", "Ag", "Ag", "Ag", "Ag", "Ag", "Ag", "Ag"], "positions_angstrom": [[-1.832, 3.592, 5.5], [-1.832, 7.185, 5.5], [-5.426, 3.592, 5.5], [1.761, 3.592, 5.5], [1.761, 7.185, 5.5], [-3.631, 3.592, 6.444], [-3.631, 7.185, 6.444], [3.556, 7.185, 6.444], [-0.037, 3.592, 6.444], [-0.037, 7.185, 6.444], [-3.624, 5.389, 7.387], [-3.624, 8.982, 7.387], [-0.031, 1.795, 7.387], [-0.031, 5.389, 7.387], [-0.031, 8.982, 7.387], [-1.818, 3.592, 8.101], [-1.818, 7.186, 8.101], [-5.412, 3.592, 8.101], [1.775, 3.592, 8.101], [1.775, 7.186, 8.101], [-1.796, 5.389, 9.085], [-1.796, 8.983, 9.085], [-5.389, 5.389, 9.085], [1.798, 5.389, 9.085], [-1.796, 1.796, 9.085], [-3.594, 5.39, 10.118], [-3.594, 8.984, 10.118], [-0.0, 1.797, 10.118], [-0.0, 5.39, 10.118], [-3.594, 1.797, 10.118], [-1.808, 3.595, 10.779], [-1.806, 7.187, 10.765], [-5.401, 3.596, 10.764], [1.787, 3.593, 10.764], [1.786, 7.187, 10.77], [-3.596, 3.591, 11.716], [-3.59, 7.18, 11.708], [-3.592, 10.783, 11.711], [0.006, 3.591, 11.713], [0.001, 7.184, 11.714], [-3.788, 5.386, 12.729], [-3.787, 8.98, 12.722], [-0.201, 1.797, 12.735], [-0.189, 5.385, 12.736], [-0.198, 8.98, 12.73], [-2.019, 3.592, 13.52], [-2.002, 7.174, 13.481], [-5.598, 3.593, 13.475], [1.579, 3.588, 13.481], [1.578, 7.194, 13.495], [-1.886, 5.39, 14.393], [-1.893, 8.979, 14.352], [-5.485, 5.388, 14.363], [1.699, 5.39, 14.356], [-1.894, 1.795, 14.398], [-3.706, 5.459, 15.355], [-3.709, 8.982, 15.33], [-0.104, 1.759, 15.365], [-0.091, 5.39, 15.372], [-0.145, 8.99, 15.365], [-4.829, 11.699, 17.669], [-3.906, 9.012, 17.643], [-8.391, 13.526, 17.667], [-7.533, 10.811, 17.615], [-6.611, 8.095, 17.633], [-2.147, 12.588, 17.711], [-10.223, 9.888, 17.628], [-5.705, 14.388, 17.684], [-3.919, 13.509, 19.754], [-3.024, 10.782, 19.744], [-7.512, 15.3, 19.75], [-6.618, 12.582, 19.739], [-5.717, 9.899, 19.708], [-4.819, 7.226, 19.719], [-9.316, 11.687, 19.708], [-8.411, 9.022, 19.72], [-4.816, 11.7, 21.869], [-3.918, 9.005, 21.869], [-8.409, 13.497, 21.869], [-7.511, 10.802, 21.869], [-6.613, 8.107, 21.869], [-2.121, 12.598, 21.869], [-10.206, 9.903, 21.869], [-5.714, 14.395, 21.869], [-3.918, 13.497, 23.906], [-3.019, 10.802, 23.906], [-7.511, 15.294, 23.906], [-6.613, 12.598, 23.906], [-5.714, 9.903, 23.906], [-4.816, 7.208, 23.906], [-9.308, 11.7, 23.906], [-8.409, 9.005, 23.906]]}, "structure_relaxed_by_DFT": {"cell_angstrom": [[3.593, 7.187, 0.0], [-7.187, 3.593, 0.0], [0.0, 0.0, 29.406]], "elements": ["O", "O", "O", "O", "O", "Zr", "Zr", "Zr", "Zr", "Zr", "O", "O", "O", "O", "O", "O", "O", "O", "O", "O", "Zr", "Zr", "Zr", "Zr", "Zr", "O", "O", "O", "O", "O", "O", "O", "O", "O", "O", "Zr", "Zr", "Zr", "Zr", "Zr", "O", "O", "O", "O", "O", "O", "O", "O", "O", "O", "Zr", "Zr", "Zr", "Zr", "Zr", "O", "O", "O", "O", "O", "Ag", "Ag", "Ag", "Ag", "Ag", "Ag", "Ag", "Ag", "Ag", "Ag", "Ag", "Ag", "Ag", "Ag", "Ag", "Ag", "Ag", "Ag", "Ag", "Ag", "Ag", "Ag", "Ag", "Ag", "Ag", "Ag", "Ag", "Ag", "Ag", "Ag", "Ag", "Ag"], "positions_angstrom": [[-1.832, 3.592, 5.5], [-1.832, 7.185, 5.5], [-5.426, 3.592, 5.5], [1.761, 3.592, 5.5], [1.761, 7.185, 5.5], [-3.631, 3.592, 6.444], [-3.631, 7.185, 6.444], [3.556, 7.185, 6.444], [-0.037, 3.592, 6.444], [-0.037, 7.185, 6.444], [-3.624, 5.389, 7.387], [-3.624, 8.982, 7.387], [-0.031, 1.795, 7.387], [-0.031, 5.389, 7.387], [-0.031, 8.982, 7.387], [-1.818, 3.592, 8.101], [-1.818, 7.186, 8.101], [-5.412, 3.592, 8.101], [1.775, 3.592, 8.101], [1.775, 7.186, 8.101], [-1.796, 5.389, 9.085], [-1.796, 8.983, 9.085], [-5.389, 5.389, 9.085], [1.798, 5.389, 9.085], [-1.796, 1.796, 9.085], [-3.594, 5.39, 10.118], [-3.594, 8.984, 10.118], [0.0, 1.797, 10.118], [0.0, 5.39, 10.118], [-3.594, 1.797, 10.118], [-1.799, 3.594, 10.743], [-1.797, 7.187, 10.723], [-5.394, 3.595, 10.727], [1.795, 3.591, 10.728], [1.792, 7.19, 10.729], [-3.597, 3.594, 11.732], [-3.587, 7.18, 11.725], [-3.596, 10.791, 11.727], [0.009, 3.591, 11.732], [-0.001, 7.19, 11.732], [-3.63, 5.386, 12.705], [-3.638, 8.985, 12.692], [-0.03, 1.801, 12.71], [-0.031, 5.39, 12.712], [-0.045, 8.986, 12.714], [-1.852, 3.589, 13.465], [-1.847, 7.175, 13.402], [-5.433, 3.594, 13.417], [1.733, 3.59, 13.422], [1.746, 7.203, 13.422], [-1.836, 5.392, 14.381], [-1.851, 8.975, 14.333], [-5.444, 5.387, 14.361], [1.749, 5.397, 14.335], [-1.864, 1.796, 14.405], [-3.637, 5.474, 15.29], [-3.647, 8.962, 15.258], [-0.048, 1.733, 15.306], [-0.022, 5.444, 15.316], [-0.1, 8.92, 15.323], [-4.82, 11.704, 17.484], [-3.93, 9.022, 17.524], [-8.414, 13.531, 17.484], [-7.5, 10.809, 17.396], [-6.6, 8.058, 17.457], [-2.106, 12.591, 17.534], [-10.187, 9.923, 17.447], [-5.703, 14.392, 17.485], [-3.922, 13.514, 19.559], [-3.008, 10.794, 19.554], [-7.503, 15.292, 19.556], [-6.605, 12.591, 19.535], [-5.721, 9.913, 19.515], [-4.82, 7.218, 19.531], [-9.292, 11.682, 19.509], [-8.411, 9.021, 19.512], [-4.815, 11.702, 21.623], [-3.917, 9.007, 21.623], [-8.408, 13.499, 21.623], [-7.51, 10.804, 21.623], [-6.612, 8.109, 21.623], [-2.12, 12.601, 21.623], [-10.205, 9.906, 21.623], [-5.713, 14.398, 21.623], [-3.917, 13.499, 23.661], [-3.018, 10.804, 23.661], [-7.51, 15.296, 23.661], [-6.612, 12.601, 23.661], [-5.713, 9.906, 23.661], [-4.815, 7.211, 23.661], [-9.307, 11.702, 23.661], [-8.408, 9.007, 23.661]]}, "run_times": ["search of a film's placings with PET-MAD (92 atoms): 72 s on 16 vCPUs (AMD EPYC).", "r²SCAN+rVV10 relaxation of a slab, 5 runs (32 to 92 atoms): 37 to 253 s each on 16 vCPUs (AMD EPYC).", "r²SCAN+rVV10 levels of a slab (92 atoms): 77 s on 16 vCPUs (AMD EPYC)."]}